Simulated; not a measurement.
{"formula": "Gd2FeCo2", "space_group": "Immm", "property": "magnetic ground state among collinear orders", "method": {"name": "r²SCAN", "program": "dft", "known_error": "On metals of V to Ni other than oxides and halides in our tests, it told rightly whether a magnet has a net moment or is an antiferromagnet in 82 of 96, made strong magnets' net moments 14% too large on average, and gave moments to 13 of 22 that have no magnetic order. Its competing phases and elements may have used any of our builds. Put on one zero, their energies agreed within 0.13 meV per atom in nine of ten, but about one magnetic run in fifty ended in another state."}, "notes": ["The moments are spins alone, and a site's is that within a sphere whose radius is about 0.4 of its atom's shortest bond.", "The polarisation is averaged over about 0.1 eV.", "Moments that are too large can reverse the polarisation's sign, as they do in iron.", "r²SCAN puts the magnetic metals Cr, Fe and Co too low in energy beside many of their compounds, so one that has been made can seem unstable, most of all where that element is among its competing phases.", "In our tests r²SCAN made most magnetic metals' net moments too large, a few by over half. A weak moment can be several times too large, and even a large one may not be real."], "caution": "Some of these results are doubtful; see the notes after them.", "structure": {"cell": {"a": 3.967, "b": 5.234, "c": 8.88}, "sites": [["Gd", "4i", 0, 0, 0.3016], ["Fe", "2b", 0, 0.5, 0.5], ["Co", "4g", 0, 0.262, 0]], "relaxed_in": "r²SCAN", "starting_structure": "a calculated one from the Alexandria database"}, "values": {"magnetic_order": "ferrimagnetic", "kind_of_order_is_decided_in_this_method": true, "net_moment_μB_per_formula_unit": 10.92, "magnetisation_T": 1.38, "site_moments_μB": {"Gd": 7.42, "Fe": -2.76, "Co": -1.52}, "spin_polarisation_at_fermi_level_percent": 48, "list_of_orders": [{"order": "the ground state's order (spins opposed in none of the Co–Fe pairs at 4.61 Å and all of the Co–Gd pairs at 2.93 Å)", "energy_meV_per_magnetic_atom": -136}, {"order": "spins opposed in all of the Co–Fe pairs at 4.61 Å and all of the Co–Gd pairs at 2.93 Å", "energy_meV_per_magnetic_atom": -100}, {"order": "spins opposed in all of the Co–Fe pairs at 4.61 Å and none of the Co–Gd pairs at 2.93 Å", "energy_meV_per_magnetic_atom": -57}, {"order": "parallel spins", "energy_meV_per_magnetic_atom": 0}]}, "ground_state": {"method": "r²SCAN", "program": "dft", "energy_above_hull_meV_per_atom": 63}, "notes_on_the_results": {"notes": ["By their coarse meshes of k-points, the list's energies can be several meV off.", "Spins are parallel out to 2.74 Å, and opposed in all of the Co–Gd pairs at 2.93 Å and in all at 3.01 Å.", "This is the lowest state found from 29 collinear starts. The list's distances and energies, per Gd or Fe or Co atom, are from rougher runs with fewer k-points, on one structure close to the final one. With the two compared states relaxed and with the full k-points, this state lies 131 meV per Gd or Fe or Co atom below parallel spins."]}}